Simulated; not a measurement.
{"capacitor": "A film of wurtzite Ga₀.₆₇Sc₀.₃₃N (0001), 8 cation planes thick, at the polar bulk's lattice, between Zr-ended ZrN(111) electrodes", "model": "It's a periodic stack at 0 K, which starts as one domain with abrupt, coherent interfaces, though the search may move their outermost anions. One slab of the electrode joins the film's top to the next image's bottom, which shorts the capacitor. The cell's area is 28.4 Å², each plane has 3 of the film's cations, and the electrodes are strained onto it. The alloy is one ordered arrangement, with the same composition in every layer, and its rarer cations in zigzag chains of neighbours across the film, so its gap can differ from a random alloy's. Unless a change is named, the film starts stoichiometric, in whole bilayers. Polarisation is counted from the flat, layered form's, so it points to the metal-polar face.", "method": "Plane-wave PAW DFT in VASP 6.6.1 at 520 eV, with 5 irreducible k-points, Gaussian smearing of 0.15 eV and no spin. For each face the learned potential PET-MAD proposed structures, from a basin-hopping search of the registry and the outermost atoms' places, at one orientation of the electrode. Where it found several low ones, they were ranked by three DFT steps each, in a film of 6 cation planes whose middle was held as in the bulk. The whole stack's atoms and its third cell vector were then relaxed in r²SCAN+rVV10, with PET-MAD proposing the steps. Every other method is a single point on that structure. A barrier is the distance from the Fermi level to the film's band edge, extrapolated to its outermost cations along the straight line of the electrostatic potential at its middle's atoms, whose slope is the field. In a polar (001) fluorite that line is fitted with a tail from each face, which falls to 31% a plane, so its field is the one that the middle would have without the faces' distortions. r²SCAN+rVV10's edges are those of a crystal that repeats the film's middle, on a Γ-centred mesh and without spin–orbit coupling. Each other method's edges are those, moved by its difference from r²SCAN+rVV10 in the bulk. r²SCAN+rVV10, PBEsol, LDA and RPBE, whose gaps are too small, are each self-consistent in the whole stack. The values with HSE06's edges keep r²SCAN+rVV10's potential and Fermi level in the stack. The polarisation is the Berry phase of the crystal that repeats the middle, and the displacement field adds the electrons' response to the film's field, by PBEsol's optical permittivity. A layer's offset is null where it lacks a fifth or more of the bulk's anions. A contact is a pair within 1.2 times the sum of its covalent radii, and isn't a bond where anions lie between two metals.", "known_errors": "These ideal interfaces miss our marks against measured ones, which are rough, oxidised and full of defects. Our 52 barriers with HSE06's edges are a mean of 0.6 eV (28%) off, counting three that we couldn't calculate as wholly wrong, and their changes between electrodes 0.47 eV (94%), with 71% of signs right. In GaN the Fermi level always came out too near the valence band, by up to 1.2 eV. In our own tests, HSE06 in the whole stack differed from its edges alone by a mean of 0.15 eV, and by up to 0.7 (25%). An electrode twice as thick moved two stacks' barriers by up to 0.07 eV (3%), and Quantum ESPRESSO matched VASP's PBEsol barriers to a mean of 0.01 eV (under 1%). The barriers' changes on switching also miss our mark. Eight are a mean of 0.7 eV (130%) from measured ones, which is worse than guessing no change. SrRuO₃'s screening length on BaTiO₃ is 2.1 and 3.4 times two measured ones. An electrode twice as thick moved two stacks' changes by 0.05 eV (14 and 10%). Faces of nearly the same energy can have very different barriers, and the search can miss a lower one. Between HfO₂, Hf₀.₅Zr₀.₅O₂ and ZrO₂ on one electrode, beyond the usual shift between those films, 30% of the barriers differed by over 0.25 eV (14% of their mean), and the worst by 2.5 eV, which can reverse the change on switching. So such a difference may come from the face that was found, and not from the film or electrode.", "numerical_checks": "The relaxation took 12 DFT points, and left a largest force of 0.026 eV/Å. A single point with spin ended with no moment over 0.05 µB. A finer k-mesh moves PBEsol's barriers by up to 0.040 eV (1.3% of its gap), and the voltage across the film from 1.175 to 1.103 V (by 6%).", "doubts": ["Some of these results are doubtful; see the notes after them."], "the_film's_bulk": {"lattice": "stress-free", "atoms_in_its_cell": 12, "that_cell's_r²SCAN+rVV10_edges_A": [5.725, 5.725, 5.174], "angles_deg": [90.0, 90.0, 120.0], "gaps_eV": {"r²SCAN+rVV10": 3.49, "PBEsol": 3.05, "LDA": 3.09, "RPBE": 3.19, "HSE06": 4.32}, "the_polar_phase's_r²SCAN+rVV10_polarisation_across_the_film_uC_per_cm2": 114.9, "its_PBEsol_optical_permittivity": 6.32}, "the_electrodes": {"crystal": "rock-salt ZrN", "face": "Zr-ended ZrN(111)", "r²SCAN+rVV10_bulk_a_b_c_A": [4.577, 4.577, 4.577], "principal_strains_to_fit_the_film_percent": [2.1, 2.1], "atomic_planes": 7, "atoms_in_its_first_plane": {"Zr": 3}}, "on_switching": {"about": "The downward state is the upward one inverted. Each polarity has its own lowest interfaces, so these include any change in their bonding or registry, which a real electrode may not follow. The effective screening length is ε₀ times the barrier's change over the displacement field's, and is negative where that bonding outweighs the imperfect screening.", "either_electrode": {"electron_barrier_with_the_polarisation_pointing_away_less_towards_it_eV": {"r²SCAN+rVV10": -1.39, "PBEsol": -1.18, "LDA": -1.19, "RPBE": -1.23, "the_methods_agree_in_sign": "yes", "PBEsol_on_a_finer_k-mesh": -1.1}, "r²SCAN+rVV10_effective_screening_length_A": -0.049}}, "polarised_upwards": {"outcome": "It stays polar, with 106% of the bulk's polarisation across its middle.", "between_the_outermost_cation_planes_A": 17.82, "barriers_at_the_bottom_and_top_eV": {"HSE06's edges on r²SCAN+rVV10's line-up": {"for_electrons": [0.28, 1.66], "for_holes": [4.02, 2.63]}, "r²SCAN+rVV10": {"for_electrons": [-0.05, 1.33], "for_holes": [3.52, 2.13]}, "PBEsol": {"for_electrons": [-0.06, 1.12], "for_holes": [3.08, 1.9]}, "LDA": {"for_electrons": [-0.02, 1.17], "for_holes": [3.09, 1.89]}, "RPBE": {"for_electrons": [-0.02, 1.2], "for_holes": [3.18, 1.96]}, "PBEsol_on_a_finer_k-mesh": {"for_electrons": [-0.02, 1.09], "for_holes": [3.04, 1.94]}}, "upward_field_in_the_film_MV_per_cm": {"r²SCAN+rVV10": 7.8, "PBEsol": 6.6, "LDA": 6.7, "RPBE": 6.9}, "r²SCAN+rVV10_in_the_middle": {"upward_polarisation_of_its_structure_at_no_field_uC_per_cm2": 121.9, "upward_displacement_field_uC_per_cm2": 126.3, "strain_across_the_film_percent": 0.7}, "r²SCAN+rVV10_cation_planes_from_the_bottom": {"height_A": [0.0, 2.63, 5.22, 7.81, 10.42, 13.05, 15.7, 17.82], "cations'_offset_above_their_layer's_anions_A": [0.77, 0.63, 0.61, 0.61, 0.63, 0.64, 0.65, -1.95], "that_offset_in_the_bulk_A": [0.58, 0.58, 0.58, 0.58, 0.58, 0.58, 0.58, 0.58], "states_at_the_Fermi_level_per_eV_and_cation": [0.12, 0.037, 0.0078, 0.0013, 0.0014, 0.01, 0.083, 0.19], "cations'_mean_Bader_charge_e": [1.55, 1.67, 1.69, 1.7, 1.7, 1.69, 1.22, 0.48]}, "r²SCAN+rVV10_interfaces": {"bottom": {"outermost_cations_to_the_electrode's_first_plane_A": 2.38, "that_plane's_buckling_A": 0.01, "outermost_non-metals'_heights_beyond_those_cations_A": {"N": [0.77, 0.78, 0.78]}, "contacts_from_the_film_to_the_electrode": [{"pair": "N–Zr", "per_nm2": 31.7, "shortest_and_mean_A": [2.42, 2.49]}, {"pair": "Ga–Zr", "per_nm2": 21.1, "shortest_and_mean_A": [3.01, 3.02]}, {"pair": "Sc–Zr", "per_nm2": 10.6, "shortest_and_mean_A": [3.09, 3.1]}], "Bader_charge_of_the_electrode's_nearer_half_e_per_nm2": 7.38, "outermost_non-metals'_mean_Bader_charges_e": {"N": -1.8}, "search": "PET-MAD relaxed 192 structures, and DFT tried 2. In J/m² over the chosen one they had 0.00, 0.25 in r²SCAN+rVV10, roughly, and 0.00, 0.09 on PET-MAD."}, "top": {"outermost_cations_to_the_electrode's_first_plane_A": 2.96, "that_plane's_buckling_A": 0.03, "outermost_non-metals'_heights_beyond_those_cations_A": {"N": [1.94, 1.95, 1.97]}, "contacts_from_the_film_to_the_electrode": [{"pair": "N–Zr", "per_nm2": 31.7, "shortest_and_mean_A": [2.15, 2.16]}, {"pair": "Ga–Zr", "per_nm2": 14.1, "shortest_and_mean_A": [3.29, 3.44]}, {"pair": "Sc–Zr", "per_nm2": 10.6, "shortest_and_mean_A": [3.54, 3.61]}], "this_face_has_reacted": "The electrode took 3 of the film's N in each cell, against 3 of its cations in a plane.", "Bader_charge_of_the_electrode's_nearer_half_e_per_nm2": 13.59, "outermost_non-metals'_mean_Bader_charges_e": {"N": -1.75}, "search": "PET-MAD relaxed 192 structures, and DFT tried 3. In J/m² over the chosen one they had 0.00, 0.45, 0.40 in r²SCAN+rVV10, roughly, and 0.00, 0.16, 0.17 on PET-MAD."}}, "r²SCAN+rVV10_structure": {"formula": "N33Sc8Ga16Zr12", "cell_A": [[5.725, 0.0, 0.0], [-2.862, 4.958, 0.0], [1.082, -1.506, 31.057]], "atoms_x_y_z_A": "Zr 2.87 1.67 -5.02; Zr 0.01 3.32 -5.01; Zr 0.00 0.01 -5.01; N -1.90 3.32 -3.71; N 0.96 1.67 -3.70; N 3.84 0.02 -3.70; Zr 1.94 3.31 -2.38; Zr -0.93 1.68 -2.38; Zr 1.95 0.02 -2.37; N 1.02 1.73 -0.78; N -1.84 3.27 -0.78; N 3.76 0.02 -0.77; Ga 0.03 3.31 -0.03; Ga 2.89 1.69 -0.03; Sc 0.00 0.02 0.06; N 2.93 1.75 1.90; N 0.07 3.25 1.91; N 5.70 0.02 2.19; Ga -0.95 1.72 2.61; Ga 1.91 3.28 2.61; Sc 2.00 0.02 2.69; N 4.67 1.80 4.54; N 1.81 3.20 4.54; N 1.99 0.02 4.76; Sc 5.64 0.02 5.14; Ga 0.00 3.27 5.26; Ga 2.86 1.73 5.26; N 0.07 3.20 7.18; N 2.93 1.79 7.18; N 5.60 0.01 7.23; Sc 1.93 0.01 7.72; Ga -0.97 1.68 7.85; Ga 1.90 3.30 7.85; N 1.84 3.23 9.78; N 4.71 1.74 9.79; N 1.98 0.01 9.79; Ga -0.02 3.31 10.41; Ga 2.84 1.66 10.41; Sc 5.71 0.00 10.44; N 0.03 3.26 12.34; N 2.89 1.70 12.34; N 2.83 4.95 12.56; Ga -0.98 1.71 12.97; Ga 1.88 3.24 12.99; Sc -0.88 4.96 13.20; N 4.63 1.80 14.87; N 1.77 3.15 14.89; N 1.94 0.01 15.38; Sc 5.48 0.00 15.56; Ga 2.90 1.80 15.76; Ga 0.02 3.16 15.77; Sc 2.09 0.01 17.73; Ga -0.89 1.64 17.84; Ga 2.17 3.73 17.90; N 2.03 0.15 19.76; N -0.86 1.83 19.77; N 2.01 3.45 19.79; Zr 0.12 0.16 20.77; Zr 2.97 1.80 20.78; Zr 0.11 3.45 20.81; N -1.80 3.47 22.14; N 3.94 0.16 22.14; N 1.07 1.81 22.14; Zr -0.85 1.81 23.47; Zr 2.03 3.46 23.47; Zr 2.01 0.17 23.47; N 0.13 3.46 24.78; N 0.13 0.16 24.79; N 2.99 1.82 24.79"}}, "notes_on_the_results": {"doubts": ["In this stack, the top face reacted in the search and isn't abrupt, as the electrode took 3 of the film's N in each cell, against 3 of its cations in a plane.", "In this stack, in r²SCAN+rVV10 a band edge at a face is past the Fermi level, so carriers have spilled into the film. "]}, "run_times": ["r²SCAN+rVV10 relaxation of the film's bulk crystal in VASP (12 atoms): 2,626 s on 32 vCPUs (AMD EPYC).", "r²SCAN+rVV10, PBEsol, LDA, RPBE, TASK band edges of the film's bulk crystal in VASP (12 atoms): 239 s on 32 vCPUs (AMD EPYC).", "HSE06 band edges of the film's bulk crystal in VASP (12 atoms): 3,749 s on 32 vCPUs (AMD EPYC).", "r²SCAN+rVV10 Berry phases and PBEsol optical permittivity of the film's bulk crystal in VASP (12 atoms): 886 s on 32 vCPUs (AMD EPYC).", "r²SCAN+rVV10 relaxation of an electrode's bulk crystal in VASP (8 atoms): 993 s on 16 vCPUs (AMD EPYC).", "search for an interface's structure with the learned potential PET-MAD, 2 runs (45 atoms): 159 to 183 s each on 32 vCPUs (AMD EPYC).", "first relaxation of a capacitor with the learned potential PET-MAD, 5 runs (57 to 69 atoms): 10 to 18 s each on 8 vCPUs (AMD EPYC).", "r²SCAN+rVV10 relaxation of a capacitor in VASP, with steps from PET-MAD, 6 runs (57 to 69 atoms): 1,229 to 3,374 s each on 32 vCPUs (AMD EPYC, Intel Xeon).", "r²SCAN+rVV10 single point of a capacitor in VASP, with Bader charges by critic2 (69 atoms): 454 s on 32 vCPUs (Intel Xeon).", "PBEsol, LDA, RPBE single points of a capacitor in VASP (69 atoms): 408 s on 32 vCPUs (Intel Xeon).", "PBEsol single point of a capacitor in VASP (69 atoms): 548 s on 32 vCPUs (AMD EPYC).", "r²SCAN+rVV10 single point of a capacitor with spin in VASP (69 atoms): 3,215 s on 32 vCPUs (AMD EPYC).", "r²SCAN+rVV10 band edges and Berry phase of a crystal that repeats the film's middle in VASP (12 atoms): 86 s on 32 vCPUs (AMD EPYC)."]}